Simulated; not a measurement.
{"formula": "Cu3TaSe2S2", "space_group": "Cmm2", "property": "Raman spectrum", "method": {"name": "harmonic modes at Γ, from force constants, Born charges and Raman tensors by perturbation theory in r²SCAN, with Placzek's formula for a powder's areas at 532 nm and 300 K, off resonance", "program": "The DFT code, with our own scripts for the modes, their symmetries and their areas", "known_error": "In our tests on 40 insulators, half of 110 measured Raman lines were met within 1.4%, and nine in ten within 7%; the line of largest area was the one that is measured strongest in 8 of 10 crystals (whose spectra we took from memory), and no efficiency was set against a measured one."}, "notes": ["Strongest means of largest area. Widths aren't calculated, and a narrow line may stand taller.", "Only a few kinds of bond are examined in naming a mode's motion, so it may also stretch others.", "Polar modes are given at their transverse frequencies, with only the Raman area that is scattered within about 15 cm⁻¹ of those. Their longitudinal and oblique waves scatter at other frequencies, and are left out of the lines, the total and the shares.", "The values leave out spin–orbit coupling.", "The remaining notes are on the crystal's structure and ground state.", "r²SCAN puts Cu's and Ag's filled d levels too high, so such a compound's gap is typically 0.6 to 1.1 eV too narrow, and can close."], "caution": "Some of these results are doubtful; see the notes after them.", "values": {"lines_allowed_by_symmetry": 21, "strongest_line_cm-1": 273, "strongest_line_percent_of_area": 24, "strongest_line_efficiency_1e-9_per_cm_per_sr": 850, "total_efficiency_1e-9_per_cm_per_sr": 3600, "lines": [{"frequency_cm-1": 79, "symmetry": "B1", "area_percent_of_strongest": "<1", "kinetic_energy_and_motion": "Cu 68%, Se 28%"}, {"frequency_cm-1": 81, "symmetry": "A2", "area_percent_of_strongest": 2, "kinetic_energy_and_motion": "Cu 74%, Se 20%"}, {"frequency_cm-1": 83, "symmetry": "B2", "area_percent_of_strongest": "<1", "kinetic_energy_and_motion": "Cu 83%"}, {"frequency_cm-1": 118, "symmetry": "B1", "area_percent_of_strongest": 24, "kinetic_energy_and_motion": "Cu 64%, Ta 27%"}, {"frequency_cm-1": 120, "symmetry": "B2", "area_percent_of_strongest": 25, "kinetic_energy_and_motion": "Cu 52%, Ta 39%"}, {"frequency_cm-1": 120, "symmetry": "A1", "area_percent_of_strongest": 31, "kinetic_energy_and_motion": "Cu 60%, Ta 32%"}, {"frequency_cm-1": 153, "symmetry": "B1", "area_percent_of_strongest": 2, "kinetic_energy_and_motion": "Cu 60%, Se 30%"}, {"frequency_cm-1": 153, "symmetry": "A1", "area_percent_of_strongest": 23, "kinetic_energy_and_motion": "Se 48%, Cu 41%"}, {"frequency_cm-1": 157, "symmetry": "B2", "area_percent_of_strongest": "<1", "kinetic_energy_and_motion": "Se 48%, Cu 39%"}, {"frequency_cm-1": 159, "symmetry": "A2", "area_percent_of_strongest": 22, "kinetic_energy_and_motion": "Se 78%, Cu 22%"}, {"frequency_cm-1": 167, "symmetry": "B1", "area_percent_of_strongest": 2, "kinetic_energy_and_motion": "Se 50%, Cu 46%"}, {"frequency_cm-1": 172, "symmetry": "B2", "area_percent_of_strongest": 2, "kinetic_energy_and_motion": "Cu 76%"}, {"frequency_cm-1": 179, "symmetry": "A1", "area_percent_of_strongest": 18, "kinetic_energy_and_motion": "Cu 54%, Se 45%"}, {"frequency_cm-1": 241, "symmetry": "B2", "area_percent_of_strongest": "<1", "kinetic_energy_and_motion": "S 84%, Cu 16%; stretches Cu–S"}, {"frequency_cm-1": 254, "symmetry": "B1", "area_percent_of_strongest": 1, "kinetic_energy_and_motion": "S 72%, Cu 22%; stretches Cu–S"}, {"frequency_cm-1": 260, "symmetry": "A1", "area_percent_of_strongest": 49, "kinetic_energy_and_motion": "S 71%, Se 19%; stretches Cu–S"}, {"frequency_cm-1": 261, "symmetry": "A2", "area_percent_of_strongest": 33, "kinetic_energy_and_motion": "S 94%; stretches Cu–S"}, {"frequency_cm-1": 273, "symmetry": "A1", "area_percent_of_strongest": 100, "kinetic_energy_and_motion": "Se 56%, S 22%, Ta 18%"}, {"frequency_cm-1": 288, "symmetry": "B1", "area_percent_of_strongest": "<1", "kinetic_energy_and_motion": "Se 53%, Ta 36%"}, {"frequency_cm-1": 405, "symmetry": "B2", "area_percent_of_strongest": 17, "kinetic_energy_and_motion": "S 81%, Ta 17%; stretches Ta–S"}, {"frequency_cm-1": 411, "symmetry": "A1", "area_percent_of_strongest": 71, "kinetic_energy_and_motion": "S 90%; stretches Ta–S"}], "optical_modes_by_where_symmetry_allows_them": {"Raman": "3A2", "Raman and infrared": "6A1 + 6B1 + 6B2"}, "mean_electronic_permittivity": 6.22}, "structure": {"cell": {"a": 7.772, "b": 8.015, "c": 5.574}, "sites": [["Cu", "2a", 0, 0, 0], ["Cu", "4c", 0.25, 0.25, 0.4826], ["Ta", "2a", 0, 0, 0.4961], ["Se", "4d", 0.258, 0, 0.7446], ["S", "4e", 0, 0.2335, 0.2534]], "relaxed_in": "r²SCAN", "starting_structure": "a calculated one from the Materials Project"}, "ground_state": {"method": "r²SCAN", "program": "dft", "energy_above_hull_meV_per_atom": 0, "magnetic_order": "none"}, "notes_on_the_results": {"notes": ["The line at 411 cm⁻¹ is 71% as strong as the strongest, so the calculation's error could make them change places.", "In the vibration at 273 cm⁻¹, with the largest move of an atom taken as 0.1 Å, the first-order changes of length include −0.05 to +0.09 Å for Cu–S (2.33 to 2.34 Å long), +0.13 Å for Ta–Se (2.44 Å long) and +0.05 Å for Cu–Se (2.46 to 2.48 Å long).", "With a least direct gap of only 2.33 eV in r²SCAN, the Raman strengths are rough, and in our test a gap of 1.2 eV gave ZnO the wrong strongest line. They grow fast as a gap narrows, so any error in the gap shows in them, and a laser of 2.33 eV that is near the real gap, or above it, gives other strengths, by resonance.", "A separate calculation of its harmonic spectrum, by frozen waves, found no imaginary mode at its own wavevectors."]}, "run_times": {"this_property": ["r²SCAN DFPT Γ-point phonons, permittivity and Born charges with their ground state (8 atoms, 96 k-points, further k-points of its own for the field's response): 36 s on 16 vCPUs (AMD EPYC).", "r²SCAN DFPT Raman tensors and χ⁽²⁾ with their ground state (8 atoms, 4×4×4 k-mesh, 6×6×6 k-mesh for the density and further k-points of its own for the field's response): 84 s on 16 vCPUs (AMD EPYC).", "Together these used 32 vCPU-minutes."]}}